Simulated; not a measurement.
{"formula": "FeGeOTe", "space_group": "P2_12_12_1", "property": "piezoelectric response", "method": {"name": "r²SCAN, from the Berry phases and stresses of strained cells, the Born charges and the vibrations at Γ, at 0 K", "program": "dft", "known_error": "In our tests of r²SCAN on three crystals like wurtzite, d₃₃ was 2 to 20% from the measured one, and a soft crystal's coefficients, or those whose electrons' and atoms' parts largely cancel, can be much further off; none of those tests was on a magnet."}, "notes": ["The values leave out spin–orbit coupling.", "The remaining notes are on the crystal's structure and ground state.", "r²SCAN can choose the wrong magnetic order, or give one to a crystal that really has none."], "caution": "Some of these results are doubtful; see the notes after them.", "values": {"largest_longitudinal_e_C_per_m2": null, "largest_longitudinal_d_pC_per_N": null, "largest_shear_d_pC_per_N": null, "size_of_hydrostatic_d_pC_per_N": null, "largest_longitudinal_g_mV_m_per_N": null, "largest_thickness_coupling_k2_percent": null, "largest_shear_thickness_coupling_k2_percent": null, "largest_clamped_film_e31f_C_per_m2": null, "largest_harvesting_figure_GPa": null, "e_C_per_m2": null, "d_pC_per_N": null}, "structure": {"cell": {"a": 5.89, "b": 6.709, "c": 8.374}, "sites": [["Fe", "4a", 0.0305, 0.1964, 0.0041], ["Ge", "4a", 0.0632, 0.6468, 1.026], ["O", "4a", 0.2375, 0.4178, 1.0142], ["Te", "4a", 0.255, 0.0178, 0.749]], "relaxed_in": "r²SCAN", "starting_structure": "a calculated one from the Open Quantum Materials Database"}, "ground_state": {"method": "r²SCAN", "program": "dft", "energy_above_hull_meV_per_atom": 229, "magnetic_order": "antiferromagnetic"}, "notes_on_the_results": {"notes": ["Those differ slightly, which adds to the error of any difference between the runs, and can by itself fail a check.", "No reliable coefficients were found. A vibration at Γ is imaginary, at 46i cm⁻¹, so in r²SCAN the crystal would distort, unless zero-point motion or heat holds it. The response to a strain is given only at a minimum. That vibration's kinetic energy is 59% Te, 25% Ge and 11% Fe. Moving the atoms along the vibration at 46i cm⁻¹ would lower the space group to P2_1.", "Its numbers would have been too unsure to count in any case. In r²SCAN the least direct gap is only 0.18 eV, under our limit of 0.3 eV, below which the response to a field may not be converged. In PBEsol+U the least direct gap is only 0.13 eV, under our limit of 0.3 eV, below which the response to a field may not be converged.", "The remaining notes are on the crystal's structure and ground state.", "Without a U, the gap in r²SCAN of a compound with moments on an open d shell can be several times too narrow."]}, "run_times": {"this_property": ["r²SCAN finite-difference Γ-point phonons with their ground state (16 atoms, 120 k-points, spin-polarised): 29 min on 16 vCPUs (Intel Xeon).", "r²SCAN single point with Berry-phase polarisation, 25 runs (16 atoms, 210 k-points, spin-polarised): 41 s to 2.2 min each on 16 vCPUs, summing to 30 min.", "HSE06 single point (16 atoms, 24 k-points, spin-polarised): 91 s on 16 vCPUs (Intel Xeon).", "HSE06 DFPT permittivity and Born charges with their ground state (16 atoms, 24 k-points, spin-polarised): 43 min on 32 vCPUs (AMD EPYC).", "PBEsol+U single point, 4 runs (16 atoms, spin-polarised): from 8 s (24 k-points, light settings) to 26 s (36 k-points) on 4 vCPUs, summing to 67 s.", "PBEsol+U single point (16 atoms, 120 k-points, spin-polarised): 12 s on 16 vCPUs (AMD EPYC).", "PBEsol+U search for the lowest filling of the orbitals, 2 runs (16 atoms, 8 k-points, spin-polarised, light settings): 7 to 39 s each on 4 vCPUs.", "PBEsol+U single point with band energies, 6 runs (16 atoms, 120 k-points, spin-polarised): from 28 s (bands at 47 k-points) to 64 s (bands at 125 k-points) on 16 vCPUs, summing to 4.2 min.", "PBEsol+U DFPT permittivity and Born charges with their ground state (16 atoms, 120 k-points, 1,680-point k-mesh for the field's response in a reduced basis, spin-polarised): 22 min on 32 vCPUs (Intel Xeon).", "PBEsol+U DFPT permittivity and Born charges with their ground state (16 atoms, 420 k-points, further k-points of its own for the field's response, spin-polarised): 52 min on 16 vCPUs (Intel Xeon).", "Together these used 66 vCPU-hours."]}}